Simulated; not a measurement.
{"formula": "Cs3PaCl8", "space_group": "I-42m", "property": "spin–orbit splittings at the band edges", "method": {"name": "r²SCAN with spin–orbit coupling", "program": "dft", "known_error": "In our tests on 11 semiconductors with no atom heavier than tellurium, r²SCAN's split-off energies were typically 5% under the measured ones (in Carrier and Wei, arXiv:cond-mat/0403409), while its gaps are usually too narrow, and its spin splittings have had only one test against measurement (Sakano et al., arXiv:1205.3005)."}, "notes": ["The bands, and so the gap, were made self-consistent with spin–orbit coupling, with no atom moved.", "Coordinates of k are in the reciprocal axes of the conventional cell.", "The remaining notes are on the crystal's structure and ground state.", "Few compounds of Pa have been made, so a missing competing phase is likelier than usual.", "Where empty 5f levels set the gap, that in r²SCAN+rVV10 can be far narrower than a hybrid functional's, and we haven't tested it against measurement.", "With spin–orbit coupling a gap in r²SCAN+rVV10 is usually too narrow, so it needn't be nearer the real one than the gap without."], "values": {"r²SCAN_gap_without_the_coupling_eV": 2.02, "r²SCAN_gap_with_the_coupling_eV": 1.79, "valence_top_at": "near k = (0.13, 0, 0)", "conduction_bottom_at": "near k = (0.33, 0, 0)", "valence_spin_splitting_meV": 40, "valence_spin_splitting_coefficient_α_eV_Å": 0.14, "conduction_spin_splitting_meV": 13}, "structure": {"cell": {"a": 8.49, "c": 11.507}, "sites": [["Cs", "2a", 0, 0, 0], ["Cs", "4d", 0, 0.5, 0.25], ["Pa", "2b", 0, 0, 0.5], ["Cl", "8i", 0.131, 0.131, 0.3054], ["Cl", "8i", 0.2131, 0.2131, 0.5645]], "relaxed_in": "r²SCAN+rVV10", "starting_structure": "a calculated one from the Alexandria database"}, "ground_state": {"method": "r²SCAN+rVV10", "program": "dft", "energy_above_hull_meV_per_atom": 58, "magnetic_order": "none"}, "notes_on_the_results": {"notes": ["Without the coupling, neither edge is a threefold level that lies clear of the other bands, so no split-off energy is given.", "Spins at the valence edge: the next level's spin isn't opposed to the edge's. The edge and the nearest level with an opposed spin lie 40 meV apart. The edge lies 0.093 Å⁻¹ from Γ, where time reversal makes them meet, and 7.6 meV higher than the band there. Near Γ they part by 2αk, with a linear coefficient α of 0.14 eV Å across [0 0 1] and next to nothing along it. The two branches carry next to no spin. What they have is about 5% of a full spin, and its share on one axis, 50%, doesn't count.", "Spins at the conduction edge: the band's two branches lie 13 meV apart. The edge is a valley away from the k-points at which time reversal makes them meet, so it has no linear coefficient."]}, "run_times": {"this_property": ["r²SCAN single point, 2 runs (12 atoms): 14 s (3×3×3 k-mesh) and 22 s (5×5×5 k-mesh) on 4 vCPUs (Intel Xeon).", "r²SCAN single point with band energies, 2 runs (12 atoms, 3×3×3 k-mesh): 14 s (bands at 20 k-points) and 30 s (bands at 37 k-points) on 4 vCPUs (Intel Xeon).", "r²SCAN+SOC single point with band energies (12 atoms, 3×3×3 k-mesh, with a search for the band edges over many further k-points): 30 s on 16 vCPUs (Intel Xeon).", "Together these used 13 vCPU-minutes."]}}